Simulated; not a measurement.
{"formula": "CsK2AcCl6", "space_group": "P2_1/c", "property": "relaxed structure and formation energy", "method": {"name": "r²SCAN+rVV10", "program": "dft", "known_error": "On compounds with a large volume per atom in our tests, it missed measured formation enthalpies by 0.06 eV per atom and volumes by 1.7% on average."}, "notes": ["The values with spin–orbit coupling rest on a further run, with no atom moved. All the others leave it out.", "The hull is built from a list of measured and predicted phases of these elements, in the same method. Most of those were relaxed by a learned potential and then loosely by DFT, which in a few left the potential's cell as it was.", "A label such as Cl1 counts that element's sites, in the structure's order.", "The formation energy is relative to bcc Cs, bcc K, fcc Ac and Cl₂ molecules.", "Our list of phases has no other structure of this formula, so none was compared.", "Actinium has no stable isotope, so this crystal is radioactive.", "The gap of a halide in r²SCAN+rVV10 is typically 25 to 35% too narrow, by our tests."], "caution": "Some of these results are doubtful; see the notes after them.", "values": {"formation_energy_eV_per_atom": -2.506, "energy_above_hull_meV_per_atom": 84, "cohesive_energy_eV_per_atom": 3.94, "band_gap_eV": 5.6, "gap_is_direct": false, "least_direct_gap_eV": 5.63, "density_g_per_cm3": 3.0, "volume_Å3_per_atom": 36.02, "magnetic_order": "none", "formation_energy_with_spin_orbit_eV_per_atom": -2.504, "band_gap_with_spin_orbit_eV": 5.58, "least_direct_gap_with_spin_orbit_eV": 5.58, "dimensions_of_bonding": 3, "is_polar": false, "nearest_neighbours_Å": {"Ac–Cl": 2.84, "K–Cl": 3.07, "Cs–Cl": 3.26}, "neighbours": {"Cs": "6 Cl (2 at 3.26, 2 at 3.49 and 2 at 3.53 Å)", "K": "6 Cl at 3.07 to 3.29 Å", "Ac": "6 Cl (2 at 2.84, 2 at 2.89 and 2 at 2.91 Å) [AcCl₆ octahedron, angles 84 to 96°]", "Cl1": "1 Ac at 2.84 Å, 2 K at 3.07 and 3.25 Å and 1 Cs at 3.26 Å", "Cl2": "1 Ac at 2.91 Å, 2 K at 3.18 and 3.29 Å and 1 Cs at 3.53 Å", "Cl3": "1 Ac at 2.89 Å, 2 K at 3.12 and 3.16 Å and 1 Cs at 3.49 Å"}, "lowest_mixture_of_other_formulas": [{"formula": "Cs2AcCl5", "space_group": "Pnma", "share_of_atoms": 0.4, "formation_energy_eV_per_atom": -2.678, "structure_is_by_analogy": true}, {"formula": "KCl", "space_group": "Fm-3m", "share_of_atoms": 0.3, "formation_energy_eV_per_atom": -2.288, "structure_is_from": "the Materials Project"}, {"formula": "KAcCl4", "space_group": "Pnma", "share_of_atoms": 0.3, "formation_energy_eV_per_atom": -2.773, "structure_is_by_analogy": true}], "energy_above_that_mixture_meV_per_atom": 84}, "structure": {"cell": {"a": 7.737, "b": 8.493, "c": 13.013, "beta": 122.6}, "sites": [["Cs", "2a", 0, 0, 0], ["K", "4e", 0.2049, 0.0562, 0.7221], ["Ac", "2d", 0.5, 0, 0.5], ["Cl", "4e", 0.1464, 0.1558, 0.4644], ["Cl", "4e", 0.2179, 0.7392, 0.3769], ["Cl", "4e", 0.4343, 0.1226, 0.2748]], "relaxed_in": "r²SCAN+rVV10", "before_relaxation": {"source": "a calculated one from the Alexandria database", "space_group": "P2_1/c", "cell": {"a": 7.934, "b": 8.418, "c": 13.945, "beta": 124.04}, "sites": [["Cs", "2a", 0, 0, 0], ["K", "4e", 0.2121, 0.0692, 0.7405], ["Ac", "2d", 0.5, 0, 0.5], ["Cl", "4e", 0.1364, 0.1723, 0.4266], ["Cl", "4e", 0.2414, 0.7219, 0.4002], ["Cl", "4e", 0.4393, 0.0915, 0.2814]]}}, "notes_on_the_results": {"notes": ["DFT reaches this structure both by itself and after a learned potential has taken the relaxation's first steps. No distortion of lower symmetry was looked for, except any that an order of spins or orbitals brings, so the crystal may be unstable against one.", "The crystal's relaxation moved far from the starting structure.", "No moments survive from a start with parallel spins.", "The band gap is indirect, from a point near k = (0.25, 0, −0.47) to Γ. At their nearest, the two edges' k-points lie 0.25 Å⁻¹ apart. The least direct gap lies at Γ. Here k is in the reciprocal axes of the conventional cell."]}, "run_times": {"relaxation_and_ground_state": ["The learned potential PET-MAD, first guess at the structure, which DFT may not use (20 atoms): 14 s on 4 vCPUs (Intel Xeon).", "r²SCAN+rVV10 single point, 2 runs (20 atoms, spin-polarised): 56 s (18 k-points) and 71 s (12 k-points) on 16 vCPUs (Intel Xeon).", "r²SCAN+rVV10 single point (20 atoms, 12 k-points): 71 s on 4 vCPUs (Intel Xeon).", "r²SCAN+rVV10 relaxation, 4 runs (20 atoms): from 36 s (12 k-points, 2 steps) to 2.7 min (8 k-points, 12 steps) on 16 vCPUs (Intel Xeon), summing to 7.0 min.", "r²SCAN+rVV10 single point with band energies, 2 runs (20 atoms, 18 k-points): 37 s (bands at 30 k-points) and 39 s (bands at 60 k-points) on 16 vCPUs (Intel Xeon).", "r²SCAN+rVV10+SOC single point with band energies (20 atoms, 12 k-points, bands at 14 k-points): 3.2 min on 16 vCPUs (Intel Xeon).", "Together these used 3.7 vCPU-hours."]}}